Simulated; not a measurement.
{"formula": "(NH4)2Pd(C2O4)2·2H2O", "space_group": "P2_1/c", "property": "Bader charges", "method": {"name": "r²SCAN+rVV10, with Bader's analysis of the density", "program": "our DFT code", "known_error": "In our tests on over 100 crystals, our DFT code's and VASP's mean charges of an element differed by 0.01 e in the median, and by about 0.3 e at most, in perchlorates, where our DFT code's match a calculation with all the electrons."}, "notes": ["Sites are numbered by element in the order of the structure's list, and are given only where an element's atoms differ by 0.05 e or more.", "A Bader charge is not an oxidation state: in a salt it's usually smaller, and in an alloy it also counts how the atoms share the space.", "Our own script averages the atoms' charges, and gives any maximum of the density on a bond between two like atoms of a non-metal or metalloid to those atoms.", "The remaining notes are on the crystal's structure and ground state.", "In a crystal of molecules, the gap in r²SCAN+rVV10 was typically 35 to 45% narrower than by G₀W₀ in our tests."], "structure": {"cell": {"a": 6.561, "b": 13.879, "c": 6.019, "beta": 107.75}, "sites": [["N", "4e", 0.4286, 0.1502, 0.0203], ["H", "4e", -0.0189, 0.2641, 0.4865], ["H", "4e", 0.1127, 0.1742, 0.4672], ["H", "4e", 0.3009, 0.1885, 0.0443], ["H", "4e", 0.3801, 0.11, 0.8701], ["H", "4e", 0.4604, 0.7009, 0.4889], ["H", "4e", 0.5028, 0.6061, 0.3398], ["Pd", "2a", 0, 0, 0], ["C", "4e", 0.2502, 0.5094, 0.962], ["C", "4e", 0.2672, 0.6091, 0.8559], ["O", "4e", 0.1048, 0.2264, 0.5722], ["O", "4e", 0.1322, 0.0531, 0.3228], ["O", "4e", 0.1704, 0.6176, 0.6352], ["O", "4e", 0.3488, 0.006, 0.6681], ["O", "4e", 0.3708, 0.6726, 0.9813]], "relaxed_in": "r²SCAN+rVV10", "starting_structure": "a measured one from the Crystallography Open Database"}, "values": {"mean_charges_e": {"N": -1.2, "H": 0.54, "Pd": 0.95, "C": 1.73, "O": -1.2}, "charges_of_unlike_sites_e": {"H1": 0.61, "H2": 0.62, "H3": 0.52, "H4": 0.5, "H5": 0.51, "H6": 0.5, "O1": -1.22, "O2": -1.15, "O3": -1.15, "O4": -1.25, "O5": -1.24}, "mean_basin_volumes_Å3": {"N": 15.2, "H": 2.4, "Pd": 19.2, "C": 4.7, "O": 16.2}}, "ground_state": {"method": "r²SCAN+rVV10", "program": "our DFT code", "energy_above_hull_meV_per_atom": 79, "magnetic_order": "none"}, "notes_on_the_results": {"notes": ["The remaining notes are on the crystal's structure and ground state.", "Its volume ends 7% smaller than in the measured structure from which it began. The calculation leaves out thermal and zero-point expansion."]}, "run_times": {"this_property": ["Our DFT code, r²SCAN+rVV10 single point with Bader charges (58 atoms, 80 k-points): 20 s on 16 vCPUs (AMD EPYC)."]}}